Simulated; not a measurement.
{"formula": "Ni3Pt", "space_group": "P4/mmm", "property": "surface energy and work function", "of": {"face": "(1 0 2)", "termination": "Ni3Pt, with Ni3Pt at 2.09 Å beneath it as cut"}, "method": {"name": "r²SCAN on a slab", "program": "dft", "known_error": "In our r²SCAN tests on four faces of Fe and Ni, work functions were 0.25 to 1.0 eV too low, and Fe's mean surface energy matched measurement; other magnets' are untested."}, "notes": ["The slab was started in the crystal's magnetic order, and no other was tried at the face.", "The surface stress is rough: in our test on one face of a metal, it went from 0.8 to 1.9 N/m with the mesh and the thickness.", "The moments are sizes, for each element's outermost atoms, however deep those lie. Each is within a sphere whose radius is about 0.4 of its atom's shortest bond, so a change in that bond at the face changes the value by that alone.", "The cut breaks 30.7 Ni–Ni (2.45 to 2.63 Å), 17.6 Ni–Pt (2.62 Å) and 4.4 Pt–Pt (2.63 Å) bonds per nm², for the two new faces together.", "The slab is bare and stoichiometric. A learned potential (PET-OMat) chose its cut and starting positions, from which r²SCAN relaxed it. A reconstruction may have been missed, and no other thickness was tried.", "The values leave out spin–orbit coupling.", "The remaining notes are on the crystal's structure and ground state.", "r²SCAN can give a metal moments that are too large, or that the real one lacks, and can choose the wrong order."], "values": {"surface_energy_J_per_m2": 1.83, "work_function_eV": 4.94, "tensile_surface_stress_averaged_over_directions_N_per_m": 2.1, "outer_atoms_move_out_from_slab_middle_A": {"Ni": -0.07, "Pt": 0.08}, "moment_within_spheres_of_topmost_atoms_μB": {"Ni": 0.94}, "their_moment_within_spheres_in_the_crystal_μB": {"Ni": 0.85}}, "structure": {"cell": {"a": 2.628, "c": 6.896}, "sites": [["Ni", "1a", 0, 0, 0], ["Ni", "2h", 0.5, 0.5, 0.2318], ["Pt", "1b", 0, 0, 0.5]], "relaxed_in": "r²SCAN", "starting_structure": "a calculated one from the Alexandria database", "slab": {"atoms": 20, "thickness_A": 10.4, "surface_cell": {"a": 2.63, "b": 8.67, "gamma": 90.0}}}, "ground_state": {"method": "r²SCAN", "program": "dft", "energy_above_hull_meV_per_atom": 69, "magnetic_order": "ferromagnetic"}, "notes_on_the_results": {"notes": ["The remaining notes are on the crystal's structure and ground state.", "The crystal lies 69 meV per atom above another structure of this formula, one from the Materials Project in space group Pm-3m."]}, "run_times": {"this_property": ["The learned potential PET-OMat, first guess at the structure, which DFT may not use (4 atoms): 6 s on 4 vCPUs (AMD EPYC).", "The learned potential PET-OMat, screening and relaxations of candidate slabs, 3 runs (at most 96 atoms): from 20 s (1 face) to 2.5 min (14 faces) on 16 vCPUs, summing to 3.2 min.", "r²SCAN relaxation in a fixed cell, 4 runs (spin-polarised, cell with vacuum): from 21 s (8 atoms, 196 k-points, 4 steps) to 2.5 min (32 atoms, 42 k-points, 5 steps) on 16 vCPUs, summing to 5.5 min.", "r²SCAN single point, 4 runs (spin-polarised): from 17 s (8 atoms, 2,100 k-points) to 4.5 min (32 atoms, 84 k-points, cell with vacuum) on 16 vCPUs, summing to 8.3 min.", "r²SCAN single point, 4 runs (spin-polarised): from 36 s (4 atoms, 4,410 k-points) to 3.1 min (4 atoms, 4,704 k-points) on 4 vCPUs (Intel Xeon), summing to 7.7 min.", "Together these used 5.1 vCPU-hours.", "These runs were for 4 cuts of its faces together."]}}